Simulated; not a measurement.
{"guest": "H", "face": "IrSi(011)", "about": "H in place of Si, from the face inwards. That bears on whether it gathers at the face of a growing film of IrSi, or is buried in it. The face was cut from the crystal with a = 5.56, b = 3.29, c = 6.27 Å, with Si outermost.", "method": "Plane-wave PAW DFT in VASP 6.6.1, with its usual datasets at 450 eV. rev-vdW-DF2 made the structures, from the proposals of the learned potential PET-MAD. RPBE, BEEF-vdW and r²SCAN+rVV10 are single points on those, with all lengths scaled to each one's own lattice. The face is an ideal one, in a small cell with no other defect, and energies are electronic unless they say otherwise. The slab is Ir32Si32, 10.3 Å thick with its lowest 20 atoms held, in a cell of 0.79 nm² by 24.1 Å. Its k-mesh is 3×3 for structures and 4×4 shifted for energies, which are extrapolated from a Gaussian smearing of 0.2 eV, and have a dipole correction. The slab's runs have no spin, and each state was tested for a magnet from one start in rev-vdW-DF2. Against rev-vdW-DF2's, lengths are +0.6% in RPBE, +0.3% in BEEF-vdW, -0.5% in r²SCAN+rVV10. The guest is counted from ½ H2, in the gas, and the atom that it replaces from solid Si, which needn't be in equilibrium with this compound.", "search": "One Si atom was replaced in each of 4 of its planes. At each site, PET-MAD relaxed 32 starts up to 1.5 Å off the site, and DFT the lowest one or two that stayed within 2.4 Å of it and left the other atoms on theirs. Any structure in which whole planes of the film had slid was set aside, even if lower, since these values are for the unfaulted film. The guest may be lower between the atoms, on top of the face, or where a neighbour has filled the site, none of which is sought here, and nor is any barrier.", "known_errors": ["Our check against measurements, mostly quoted ones, had only lone atoms in pure metals, with no halogen and only two on a lattice site. It added the interstitials' zero-point energies. For the deepest H's energy against the enthalpy of solution in the bulk, in 14 cases (H), rev-vdW-DF2 was off by a mean 0.11 eV (24% of their mean size), and by 21% in the changes between them, which met our mark. The first figure is 42% in RPBE, 52% in BEEF-vdW and 23% in r²SCAN+rVV10. For the face's state against the deepest, beside the enthalpy of segregation, in 15 cases (C, S, Si and H), rev-vdW-DF2 was off by a mean 0.29 eV (23% of their mean size), and by 56% in the changes between them, which missed our mark. The first figure is 25% in RPBE, 25% in BEEF-vdW and 30% in r²SCAN+rVV10. Those on a lattice site were off by 0.70 eV (50%) and 0.75 eV (79%), against measurements that we had marked beforehand as weak.", "In random samples, the differences between a case's states and tops moved by a mean 0.01 eV (1% of their mean size) and at most 0.10 eV, in 174 cases, with two more k-points each way in rev-vdW-DF2. Lone atoms' formation energies then moved by a mean 0.01 eV (1% of their mean size) and at most 0.14 eV, in 171 cases. The Bader charges' grid wasn't tested.", "Our DFT code, a second code with its own datasets, differed on the energies between states and tops by a mean 0.02 eV (1% of their mean size) and at most 0.14 eV, in 122 cases, and in r²SCAN+rVV10 by a mean 0.02 eV (1% of their mean size) and at most 0.15 eV, in 122 cases. It didn't repeat the formation energies.", "On lattice sites, a larger slab moved those differences in rev-vdW-DF2 by a mean 0.11 eV (13% of their mean size) and at most 0.53 eV, in 18 cases, and the formation energies by a mean 0.09 eV (5% of their mean size) and at most 0.59 eV, in 20 cases.", "Between the atoms, a larger slab moved those differences in rev-vdW-DF2 by a mean 0.08 eV (4% of their mean size) and at most 0.37 eV, in 9 cases, and the formation energies by a mean 0.05 eV (4% of their mean size) and at most 0.20 eV, in 9 cases.", "With three times the starts, on the same potential, 1 of 119 states and 1 of 15 tops were new or over 0.05 eV lower."], "sites": [{"site_under_the_outermost_atoms_Å": 0.0, "the_guest_lies": "at the side of the vacancy, whose own cost these energies include", "formation_energy_eV": {"rev-vdW-DF2": 1.71, "RPBE": 1.69, "BEEF-vdW": 1.65, "r²SCAN+rVV10": 1.71, "range": "0.06 eV, 4% of their mean size", "signs": "agree"}, "energy_over_that_at_4.5_Å_eV": {"rev-vdW-DF2": -1.06, "RPBE": -1.11, "BEEF-vdW": -1.14, "r²SCAN+rVV10": -1.14, "range": "0.08 eV, 7% of their mean size", "signs": "agree"}, "in_rev-vdW-DF2": {"move_off_the_site_Å": 2.14, "height_over_the_clean_face's_outermost_atoms_Å": 0.58, "nearest_neighbours_Å": {"Ir": [1.61]}, "bader_charge_e": -0.07, "largest_move_of_a_film_atom_Å": 0.25, "it_and_its_neighbours_Å": "H 0.00 0.00 0.58; Ir -0.43 0.31 -0.94"}}, {"site_under_the_outermost_atoms_Å": 1.5, "the_guest_lies": "at the side of the vacancy, whose own cost these energies include", "formation_energy_eV": {"rev-vdW-DF2": 2.62, "RPBE": 2.58, "BEEF-vdW": 2.57, "r²SCAN+rVV10": 2.7, "range": "0.13 eV, 5% of their mean size", "signs": "agree"}, "energy_over_that_at_4.5_Å_eV": {"rev-vdW-DF2": -0.16, "RPBE": -0.23, "BEEF-vdW": -0.21, "r²SCAN+rVV10": -0.14, "range": "0.09 eV, 49% of their mean size", "signs": "agree"}, "in_rev-vdW-DF2": {"move_off_the_site_Å": 1.99, "height_over_the_clean_face's_outermost_atoms_Å": 0.05, "nearest_neighbours_Å": {"Ir": [1.78, 1.78]}, "bader_charge_e": -0.1, "largest_move_of_a_film_atom_Å": 0.41, "it_and_its_neighbours_Å": "H 0.00 0.00 0.05; Ir 0.51 1.42 -0.90; Ir -1.62 -0.45 -0.55"}}, {"site_under_the_outermost_atoms_Å": 2.7, "the_guest_lies": "in the site", "formation_energy_eV": {"rev-vdW-DF2": 2.78, "RPBE": 2.86, "BEEF-vdW": 2.87, "r²SCAN+rVV10": 2.96, "range": "0.18 eV, 6% of their mean size", "signs": "agree"}, "energy_over_that_at_4.5_Å_eV": {"rev-vdW-DF2": 0.01, "RPBE": 0.05, "BEEF-vdW": 0.09, "r²SCAN+rVV10": 0.11, "range": "0.10 eV, of values near zero", "signs": "too near zero to tell"}, "in_rev-vdW-DF2": {"move_off_the_site_Å": 0.53, "height_over_the_clean_face's_outermost_atoms_Å": -2.47, "nearest_neighbours_Å": {"Ir": [1.77, 1.83]}, "bader_charge_e": -0.03, "largest_move_of_a_film_atom_Å": 0.92, "it_and_its_neighbours_Å": "H 0.00 0.00 -2.47; Ir 0.77 1.26 -1.49; Ir -0.58 -1.16 -1.19"}}, {"site_under_the_outermost_atoms_Å": 4.5, "the_guest_lies": "at the side of the vacancy, whose own cost these energies include", "formation_energy_eV": {"rev-vdW-DF2": 2.77, "RPBE": 2.8, "BEEF-vdW": 2.78, "r²SCAN+rVV10": 2.85, "range": "0.08 eV, 3% of their mean size", "signs": "agree"}, "in_rev-vdW-DF2": {"move_off_the_site_Å": 1.05, "height_over_the_clean_face's_outermost_atoms_Å": -4.13, "nearest_neighbours_Å": {"Ir": [1.73, 1.88]}, "bader_charge_e": -0.07, "largest_move_of_a_film_atom_Å": 0.41, "it_and_its_neighbours_Å": "H 0.00 0.00 -4.13; Ir 0.37 1.66 -3.78; Ir -1.79 -0.20 -3.59"}}], "doubts": ["Some of these results are doubtful; see the notes after them."], "notes_on_the_results": {"doubts": ["The state at 4.5 Å has a whole plane of the film shifted sideways by 0.3 Å, so its energy may depend on the slab's size."]}, "run_times": ["rev-vdW-DF2 single points on a crystal at several volumes in VASP, 2 runs (2 to 8 atoms): 395 to 931 s each on 16 vCPUs (AMD EPYC).", "RPBE single points on a crystal at several volumes in VASP, 2 runs (2 to 8 atoms): 23 to 225 s each on 16 vCPUs (AMD EPYC).", "BEEF-vdW single points on a crystal at several volumes in VASP, 2 runs (2 to 8 atoms): 395 to 875 s each on 16 vCPUs (AMD EPYC).", "r²SCAN+rVV10 single points on a crystal at several volumes in VASP, 2 runs (2 to 8 atoms): 367 to 589 s each on 16 vCPUs (AMD EPYC).", "a search with the learned potential PET-MAD, 5 runs (64 atoms): 50 to 100 s each on 16 vCPUs (AMD EPYC, Intel Xeon).", "rev-vdW-DF2 relaxation of a slab in VASP, with the learned potential PET-MAD choosing the steps, 9 runs (64 atoms): 1,120 to 2,367 s each on 16 vCPUs (AMD EPYC, Intel Xeon).", "rev-vdW-DF2 single point on a slab in VASP, with Bader's charges by critic2, 6 runs (64 atoms): 424 to 665 s each on 16 vCPUs (AMD EPYC).", "RPBE, BEEF-vdW and r²SCAN+rVV10 single points on a slab in VASP, 5 runs (64 atoms): 1,729 to 2,528 s each on 16 vCPUs (AMD EPYC, Intel Xeon).", "rev-vdW-DF2 test for spin in VASP, 5 runs (64 atoms): 855 to 2,158 s each on 16 vCPUs (AMD EPYC).", "rev-vdW-DF2 relaxation of a molecule, and its single points in four functionals, in VASP (2 atoms): 132 s on 16 vCPUs (AMD EPYC)."]}